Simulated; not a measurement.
{"formula": "BiSbO4", "space_group": "C2/c", "property": "the optical frequencies, with the atoms that move in each", "method": {"name": "lattice dynamics at Γ, starting from the crystal as relaxed in r²SCAN", "program": "our DFT code", "run_in": "r²SCAN", "as_run": ["Our DFT code calculated the vibrations at Γ by perturbation theory in r²SCAN, for the relaxed crystal."], "in_general": "The harmonic frequencies at the zone centre of the primitive cell are calculated in the ground state's own method and magnetic order, for a metal or an insulator. They leave out the longitudinal shift, anharmonicity and the rest of the zone, so they can't show that a crystal is stable. Against 15 or more crystals' measurements, r²SCAN's and HSE06's highest frequency was typically 2 or 3% off, more if soft. Our DFT code gives the force constants, or VASP the forces on displaced atoms, from which our own scripts take them. The scripts impose the crystal's symmetry and the acoustic sum rule, and find the modes."}, "notes": ["Our DFT code calculated the vibrations at Γ by perturbation theory in r²SCAN, for the relaxed crystal."], "values": {"lowest_optical_vibration_at_Γ_in_cm⁻¹": 59, "highest_vibration_at_Γ_without_the_longitudinal_shift_in_cm⁻¹": 774}, "structure": {"cell": {"a": 12.056, "b": 4.917, "c": 5.507, "beta": 104.96}, "sites": [["Bi", "4e", 0, 0.2379, 0.25], ["Sb", "4c", 0.25, 0.25, 0], ["O", "8f", 0.0963, 0.0921, 0.9614], ["O", "8f", 0.1879, 0.4599, 0.6828]], "relaxed_in": "r²SCAN", "starting_structure": "a measured one from the Crystallography Open Database"}, "notes_on_the_results": {"notes": ["Optical vibrations at Γ in cm⁻¹, each with the element that has the largest share of its kinetic energy: 59 (99% Bi), 78 (44% Bi), 122 (46% Sb), 136 (59% O), 141 (99% Bi), 155 (42% O), 158 (56% Bi), 203 (67% O), 211 (82% Sb), 226 (99% O), 249 (98% O), 257 (78% O), 263 (79% O), 273 (77% Sb), 283 (69% Sb), 323 (99% O), 332 (89% O), 373 (89% O), 392 (99% O), 396 (83% O), 414 (100% O), 419 (57% O), 450 (100% O), 467 (100% O), 513 (92% O), 574 (100% O), 602 (100% O), 622 (95% O), 633 (93% O), 665 (95% O), 702 (96% O), 725 (100% O), 774 (100% O). In a polar crystal these are the transverse frequencies.", "Each element's frequency in cm⁻¹, if one of its atoms moved in every primitive cell, all in step, with the other atoms held, as a root mean square over sites and directions: Bi 124, Sb 267 and O 471. The root mean square of all the frequencies at Γ, with the three acoustic ones as zero, is 403 cm⁻¹."]}, "run_times": {"this_calculation": ["Our DFT code, r²SCAN DFPT Γ-point phonons with their ground state (12 atoms, 60 k-points): 12 s on 16 vCPUs (AMD EPYC)."]}}